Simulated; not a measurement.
{"formula": "MnPt2Au", "space_group": "P4/mmm", "property": "electric field gradients and quadrupole couplings", "method": {"name": "r²SCAN", "program": "dft", "known_error": "These runs use the DFT code's usual PAW data, as the ground state did."}, "notes": ["The gradients are for atoms at rest. Vzz is the tensor's principal value of largest size. A coupling is the size of eQVzz/h, for the isotope's tabulated quadrupole moment Q (Stone, IAEA, INDC(NDS)-0833, 2021).", "Spin–orbit coupling is left out, which can move the gradients at and beside Pt and Au. In our tests it moved some heavy elements' by next to nothing, and Bi's in Bi₂Se₃ by over half.", "We haven't compared a gradient at Pt with measurement, so the known error doesn't cover it.", "The gradients are those of the magnetic state, whose order, uneven filling of the orbitals or slight distortion can give a site a gradient or an asymmetry that the structure's symmetry forbids. Where it makes a site's atoms differ, the largest is given. An NQR line leaves out the hyperfine field of that order, which would split it.", "The remaining notes are on the crystal's structure and ground state.", "r²SCAN can give a metal moments that are too large, or that the real one lacks, and can choose the wrong order."], "caution": "Some of these results are doubtful; see the notes after them.", "structure": {"cell": {"a": 3.978, "c": 3.934}, "sites": [["Mn", "1a", 0, 0, 0], ["Pt", "2e", 0, 0.5, 0.5], ["Au", "1c", 0.5, 0.5, 0]], "relaxed_in": "r²SCAN", "starting_structure": "a calculated one from the Alexandria database"}, "values": {"sites": {"Mn": {"Vzz_1e21_V_per_m2": -1.06, "asymmetry": 0.0, "isotope": "55Mn", "quadrupole_coupling_size_MHz": 8.48, "highest_NQR_line_MHz": 2.54}, "Pt": {"Vzz_1e21_V_per_m2": -5.28, "asymmetry": 0.28}, "Au": {"Vzz_1e21_V_per_m2": -9.33, "asymmetry": 0.0, "Vzz_axis": "along c", "isotope": "197Au", "quadrupole_coupling_size_MHz": 123, "highest_NQR_line_MHz": 61.7}}}, "ground_state": {"method": "r²SCAN", "program": "dft", "energy_above_hull_meV_per_atom": 38, "magnetic_order": "ferromagnetic", "kind_of_order_is_decided_in_this_method": false}, "notes_on_the_results": {"notes": ["By Löwdin's projections in the DFT code, Au's d orbitals hold 9.65 electrons, and dxy + dx²−y² − (dxz + dyz)/2 − dz² is +0.02, with z along the axis of Vzz. These counts move charge from anions to cations, so they compare only between sites with like neighbours, and to about 0.03 electron. A positive imbalance makes Vzz more positive, but uneven p orbitals, which aren't counted, often outweigh it.", "The gradient at Pt is what is left of large parts that cancel.", "The gradient at Au is less sure than the known error says. Those of linear gold(I) were 11 to 38% too small, and those of square-planar gold(III) up to 1.9 mm/s off, most of all where the measured one is near zero.", "At Mn and Pt, a coarser mesh of k-points may change the gradient by up to a quarter, or by 0.04 × 10²¹ V/m² where it is small.", "The remaining notes are on the crystal's structure and ground state.", "The magnetic order is undecided, since the lowest states are too close to rank with confidence."]}, "run_times": {"this_property": ["r²SCAN single point with electric field gradients (4 atoms, 15,680 k-points, spin-polarised): 41 s on 16 vCPUs (Intel Xeon).", "r²SCAN single point with electric field gradients on a coarser k-mesh as a check (4 atoms, 6,300 k-points, spin-polarised): 97 s on 4 vCPUs (Intel Xeon).", "r²SCAN single point (4 atoms, 3,528 k-points, spin-polarised): 92 s on 4 vCPUs (AMD EPYC).", "Together these used 24 vCPU-minutes."]}}